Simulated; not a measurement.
{"formula": "Ba3Au4Al4", "space_group": "I-43m", "property": "optical response and colour of a metal", "method": {"name": "r²SCAN", "program": "dft", "known_error": "In our tests on 21 metals, its reflectance near 633 nm missed the measured one by 4 percentage points in the median, but by 19 to 28 in copper, TiN and AuAl₂, and in an earlier test by 38 in VN."}, "notes": ["The spectrum is that of independent particles, without local fields or spin–orbit coupling. The free electrons' damping isn't calculated, but taken as 0.1 eV. The transitions between bands are smeared by 0.1 eV, and their lifetimes, which would smooth peaks and dips, are left out.", "A reflectance is a flat surface's at normal incidence, and the colour is that of its mirror reflection in daylight. They and ε are means over polarisations. The film is free-standing and has that mean ε, and the sunlight is AM1.5G. The sphere is far smaller than the wavelength, and a value for a range is a mean over photon energy.", "r²SCAN puts the filled d bands of Au too high, so any transitions from them begin too low, in a true metal by some tenths of an eV.", "The lowest plasmon is taken as the first energy at which ε₁ rises through zero with an ε₂ under 2, or under 5 if that zero is sharp. The strongest peak of energy loss can lie far higher. Over 8 eV ε₁ often grazes zero, so the plasmon can be many eV wide, and another zero could have counted. Its energy hasn't been tested against measurement."], "caution": "The crystal's structure or ground state is in some doubt; see the notes after the results.", "structure": {"cell": {"a": 8.208}, "sites": [["Ba", "6b", 0, 0.5, 0.5], ["Au", "8c", 0.1876, 0.1876, 0.1876], ["Al", "8c", 0.3698, 0.3698, 0.3698]], "relaxed_in": "r²SCAN", "starting_structure": "a calculated one from the Alexandria database"}, "values": {"unscreened_plasma_energy_of_free_electrons_eV": 2.72, "lowest_plasmon_eV": 10.2, "interband_onset_eV": null, "reflectance_percent": {"450 nm": 50, "550 nm": 53, "633 nm": 54, "650 nm": 56}, "permittivity_at_633_nm": {"ε1": -3.9, "ε2": 13}, "interband_ε2": {"0.5 eV": 51, "0.75 eV": 44, "1 eV": 41, "1.25 eV": 23, "1.5 eV": 23, "2 eV": 13, "3 eV": 8.8, "5 eV": 4.9}, "plasmonic_quality_−ε1/ε2_at_633_nm": 0.29, "colour_CIELAB": {"L*": 77, "a*": -1, "b*": 3, "C*": 3}, "sunlight_absorbed_by_an_opaque_piece_percent": 42, "daylight_through_a_10_nm_film_percent": 31, "absorption_of_a_small_sphere_in_water_um2_per_um3": {"400 to 700 nm": 23, "700 to 1350 nm": 5.9}, "mean_interband_ε2_from_800_to_2500_nm": 35}, "ground_state": {"method": "r²SCAN", "program": "dft", "energy_above_hull_meV_per_atom": 58, "magnetic_order": "none"}, "notes_on_the_results": {"notes": ["The mean ε₁ first rises through zero at 7.28 eV, but with an ε₂ of 2.1 that is too damped to count as a plasmon. With such a loss a zero counts only if its width is under a fifth of its energy, and this one's width is 3.40 eV. The lowest zero that is sharp, or has little loss, is the plasmon at 10.20 eV.", "The mean ε₂ of the transitions between bands is already over 1 at 0.3 eV, the lowest energy that is looked at, so no onset is given. A clear window, in which it stays under 1 just above the plasmon, is looked for only where the plasmon lies under 5 eV.", "The absorption of a small sphere of it in water has no strong, clear peak between 0.5 and 5 eV, but rises to 103 μm² per μm³ by 5 eV. The sphere's plasmon needs ε₁ near −3.5 and a small ε₂.", "The remaining notes are on the crystal's structure and ground state.", "Another structure of this formula, one built by analogy with a form of Ba₃Pt₄Al₄, in space group Cmcm, lies 50 meV per atom below the crystal."]}, "run_times": {"this_property": ["r²SCAN single point with independent-particle optics (11 atoms, 6×6×6 k-mesh, 152 bands, k·p interpolation between the k-points): 40 s on 4 vCPUs (AMD EPYC)."]}}